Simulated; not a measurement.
{"formula": "Mg2NbRh2", "space_group": "Cmmm", "property": "plasma frequency and Fermi velocity", "method": {"name": "r²SCAN", "program": "The DFT code and BoltzTraP2 26.3.1", "known_error": "In our tests on 28 metals, its plasma frequencies missed the measured ones by 13% in the median and were mostly too high, most of all in the magnets Fe and FeSn, at 1.7 and 2.6 times the measured."}, "notes": ["BoltzTraP2 interpolated the bands from 410 irreducible k-points. The sums over the Fermi surface are at 300 K, without spin–orbit coupling. The plasma frequency is Drude's, unscreened. All electrons are taken to have one mean free path λ, which isn't calculated. Correlations that make electrons heavier are left out."], "structure": {"cell": {"a": 3.031, "b": 19.268, "c": 3.001}, "sites": [["Mg", "4i", 0, 0.1745, 0], ["Nb", "2a", 0, 0, 0], ["Rh", "4j", 0, 0.4129, 0.5]], "relaxed_in": "r²SCAN", "starting_structure": "a calculated one from the Alexandria database"}, "values": {"plasma_frequency_eV": 4.69, "rms_fermi_velocity_1e5_m_per_s": 5.01, "resistivity_times_mean_free_path_1e-16_ohm_m2": 12.6, "lowest_plasma_frequency_eV": 4.23, "highest_plasma_frequency_eV": 5.29, "resistivity_times_mean_free_path_along_best_axis_1e-16_ohm_m2": 11.2, "resistivity_times_mean_free_path_along_worst_axis_1e-16_ohm_m2": 14.3}, "ground_state": {"method": "r²SCAN", "program": "dft", "energy_above_hull_meV_per_atom": 95, "magnetic_order": "none"}, "notes_on_the_results": {"notes": ["The plasma frequency is 5.29 eV along b, 4.48 along c and 4.23 along a, with a root mean square of 4.69. On their own k-mesh, these sums have 0.59 states per eV and atom at the Fermi level.", "The resistivity times λ is 11.2 × 10⁻¹⁶ Ω m² along b, 12.6 along c and 14.3 along a, with a harmonic mean of 12.6."]}, "run_times": {"this_property": ["r²SCAN single point with band energies, 3 runs (5 atoms, 484 k-points): from 14 s (bands at 154 k-points) to 38 s (bands at 410 k-points) on 4 vCPUs (Intel Xeon), summing to 76 s.", "BoltzTraP2, band interpolation and Boltzmann transport, 2 runs (5 atoms, 6 bands): 6 s (154 irreducible k-points) and 7 s (410 irreducible k-points) on 4 vCPUs (AMD EPYC).", "Together these used 5.9 vCPU-minutes."]}}